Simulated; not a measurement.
{"formula": "BaAgF6", "space_group": "R-3m", "property": "relaxed structure and formation energy", "method": {"name": "r²SCAN", "program": "dft", "known_error": "On oxides and halides in our tests, it missed measured formation enthalpies by 0.07 eV per atom and volumes by 1% on average. Its competing phases and elements may have used any of our builds. Put on one zero, their energies agreed within 0.13 meV per atom in nine of ten, but about one magnetic run in fifty ended in another state."}, "notes": ["The hull is built from a list of measured and predicted phases of these elements, in the same method. Most of those were relaxed by a learned potential and then loosely by DFT, which in a few left the potential's cell as it was.", "In our tests the cohesive energies of 22 transition metals missed by 0.4 eV per atom on average, and a compound carries its elements' errors in proportion.", "The states at the Fermi level are averaged over about 0.1 eV.", "The formation energy is relative to fcc Ag, bcc Ba and F₂ molecules.", "Without a U, r²SCAN can turn an insulating oxide or halide with moments into a metal.", "r²SCAN can give a metal moments that are too large, or that the real one lacks, and can choose the wrong order."], "caution": "Some of these results are doubtful; see the notes after them.", "values": {"formation_energy_eV_per_atom": -2.242, "energy_above_hull_meV_per_atom": 11, "cohesive_energy_eV_per_atom": 3.51, "band_gap_eV": 0.0, "states_at_fermi_level_per_eV_per_atom": 0.4, "unenhanced_sommerfeld_coefficient_mJ_per_K2_per_mol_of_atoms": 0.94, "density_g_per_cm3": 5.04, "volume_Å3_per_atom": 14.79, "magnetic_order": "ferromagnetic", "kind_of_order_is_decided_in_this_method": false, "net_moment_μB_per_formula_unit": 1.0, "dimensions_of_bonding": 3, "is_polar": false, "nearest_neighbours_Å": {"Ag–F": 1.98, "Ba–F": 2.81}, "neighbours": {"Ag": "6 F at 1.98 Å [AgF₆ octahedron, angles 85 to 95°]", "Ba": "12 F (6 at 2.81 and 6 at 2.82 Å)", "F": "1 Ag at 1.98 Å and 2 Ba at 2.81 and 2.82 Å"}, "shortest_distances_of_other_pairs_Å": {"Ag–Ba": 3.61}, "lowest_mixture_of_other_formulas": [{"formula": "BaAg2F8", "space_group": "I-4", "share_of_atoms": 0.688, "formation_energy_eV_per_atom": -2.065, "structure_is_by_analogy": true}, {"formula": "BaF2", "space_group": "Fm-3m", "share_of_atoms": 0.188, "formation_energy_eV_per_atom": -4.183, "structure_is_from": "the Materials Project"}, {"formula": "F2", "space_group": "C2/c", "share_of_atoms": 0.125, "formation_energy_eV_per_atom": -0.048, "structure_is_from": "the Materials Project"}], "energy_above_that_mixture_meV_per_atom": -32}, "structure": {"cell": {"a": 7.539, "c": 7.211}, "sites": [["Ag", "3a", 0, 0, 0], ["Ba", "3b", 0, 0, 0.5], ["F", "18h", 0.1179, 0.8821, 0.1727]], "relaxed_in": "r²SCAN", "before_relaxation": {"source": "a calculated one, made by putting other elements into a structure from the Materials Project or the Crystallography Open Database and relaxing it with the learned potential PET-OMat", "space_group": "R-3m", "cell": {"a": 7.707, "c": 7.293}, "sites": [["Ag", "3a", 0, 0, 0], ["Ba", "3b", 0, 0, 0.5], ["F", "18h", 0.1169, 0.8831, 0.1732]]}}, "notes_on_the_results": {"notes": ["A learned potential took the relaxation's first steps, and DFT finished it. Its relaxation looked for no distortion of lower symmetry, except any that an order of spins or orbitals brings. A separate calculation of its harmonic phonons, in the same method, gave an imaginary mode. That may mean that the crystal would distort at 0 K, but in a metal or a magnet it can also be only an error of that calculation. These values are for the structure as given.", "Through its 6 F, Ag shares faces with 2 Ba, and corners with 6 Ba. Through its 12 F, Ba shares faces with 2 Ag, edges with 6 Ba, and corners with 6 Ag.", "The crystal lies 11 meV per atom above another structure of this formula, one from our own calculations in space group C2/m. That structure has a formation energy of −2.253 eV per atom and 14.9 Å³ per atom, and is listed with 8 atoms in its primitive cell. On its own mesh of k-points, that structure's gap is 0.6 eV in r²SCAN (a full calculation may find another magnetic order, and a gap that differs by about 1 eV).", "The relaxed crystal is itself among the listed phases, one from OQMD.", "The magnetic order is undecided, since the lowest states are too close to rank with confidence.", "The Ag ions lie on a symmetry axis and, by a rough count from the net moment, may have their d level partly filled. Uniform strains that split it led to no clearly lower state, but no run started from a Jahn–Teller distortion that alternates from ion to ion. So r²SCAN could have missed a gap that needs such a distortion, or an order of the orbitals or charges."]}, "run_times": {"relaxation_and_ground_state": ["r²SCAN single point, 15 runs: from 5 s (8 atoms, 100 k-points, spin-polarised) to 79 s (32 atoms, 80 k-points, spin-polarised, light settings) on 4 vCPUs, summing to 5.2 min.", "r²SCAN single point (16 atoms, 500 k-points, spin-polarised): 11 s on 16 vCPUs (AMD EPYC).", "r²SCAN relaxation (8 atoms, 325 k-points, spin-polarised, 5 steps): 11 s on 16 vCPUs (Intel Xeon).", "r²SCAN single point with band energies, 2 runs (8 atoms, 10×10×10 k-mesh, spin-polarised): 22 s (bands at 9 k-points) and 50 s (bands at 226 k-points) on 4 vCPUs (Intel Xeon 6975P-C).", "Together these used 31 vCPU-minutes."]}}